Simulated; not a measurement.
{"formula": "BaZnGa2Si", "space_group": "Imm2", "property": "Bader charges", "method": {"name": "r²SCAN, with Bader's analysis of the density", "program": "our DFT code", "known_error": "In our tests on over 100 crystals, our DFT code's and VASP's mean charges of an element differed by 0.01 e in the median, and by about 0.3 e at most, in perchlorates, where our DFT code's match a calculation with all the electrons."}, "notes": ["Sites are numbered by element in the order of the structure's list, and are given only where an element's atoms differ by 0.05 e or more.", "A Bader charge is not an oxidation state: in a salt it's usually smaller, and in an alloy it also counts how the atoms share the space.", "Our own script averages the atoms' charges, and gives any maximum of the density on a bond between two like atoms of a non-metal or metalloid to those atoms.", "Electrons between the atoms, as in an electride, count as an atom's unless the density has a maximum there."], "values": {"mean_charges_e": {"Ba": 1.21, "Zn": -0.04, "Ga": -0.22, "Si": -0.73}, "charges_of_unlike_sites_e": {"Ga1": -0.35, "Ga2": -0.09}, "mean_basin_volumes_Å3": {"Ba": 25.2, "Zn": 17.8, "Ga": 20.2, "Si": 23.6}}, "structure": {"cell": {"a": 4.535, "b": 4.535, "c": 10.406}, "sites": [["Ba", "2a", 0, 0, 0], ["Zn", "2b", 0, 0.5, 0.2496], ["Ga", "2a", 0, 0, 0.3786], ["Ga", "2b", 0, 0.5, 0.75], ["Si", "2a", 0, 0, 0.6219]], "relaxed_in": "r²SCAN", "starting_structure": "a calculated one from the Alexandria database"}, "ground_state": {"method": "r²SCAN", "program": "our DFT code", "energy_above_hull_meV_per_atom": 28, "magnetic_order": "none"}, "run_times": {"this_property": ["Our DFT code, r²SCAN single point with Bader charges (5 atoms, 864 k-points): 26 s on 4 vCPUs (AMD EPYC)."]}}